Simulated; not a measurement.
{"formula": "La4SbPSe2", "space_group": "P2/m", "property": "Mössbauer parameters", "of": {"nucleus": "121Sb"}, "method": {"name": "r²SCAN+rVV10", "program": "dft", "known_error": "In our tests its isomer shifts missed 16 measured ones by 0.5 mm/s on average, and its quadrupole couplings missed 83 measured ones of various elements, three of them Sb's, by 10% in the median."}, "notes": ["The parameters are for atoms at rest. Velocities are for the γ ray of 37.13 keV. The coupling is eQVzz, for the ground level's tabulated quadrupole moment Q of −543 mb (Stone, IAEA, INDC(NDS)-0833, 2021).", "The isomer shift is against InSb, from the density at the nucleus by a straight line that is fitted to the measured shifts of 16 sites. In our tests that line put InSb itself at +0.47 mm/s, and not at zero. How well it ranks similar crystals hasn't been tested.", "Spin–orbit coupling is left out, which can move the gradients at and beside Sb. In our tests it moved some heavy elements' by next to nothing, and Bi's in Bi₂Se₃ by over half."], "structure": {"cell": {"a": 7.557, "b": 4.374, "c": 7.617, "beta": 109.42}, "sites": [["La", "2m", 0.2416, 0, 0.7351], ["La", "2n", 0.2509, 0.5, 0.2633], ["Sb", "1a", 0, 0, 0], ["P", "1f", 0, 0.5, 0.5], ["Se", "1e", 0.5, 0.5, 0], ["Se", "1g", 0.5, 0, 0.5]], "relaxed_in": "r²SCAN+rVV10", "starting_structure": "a calculated one from the Alexandria database"}, "values": {"sites": {"Sb": {"isomer_shift_mm_per_s": 1.15, "quadrupole_coupling_mm_per_s": -0.65, "Vzz_1e21_V_per_m2": 1.48, "asymmetry": 0.36, "Vzz_axis": "at 51° to its shortest bond (to La)"}}}, "ground_state": {"method": "r²SCAN+rVV10", "program": "dft", "energy_above_hull_meV_per_atom": 32, "magnetic_order": "none"}, "notes_on_the_results": {"notes": ["By Löwdin's projections, Sb's valence shell holds 1.49 s and 3.85 p electrons, of which the p orbital along the axis of Vzz holds 1.29 electrons, and the two across it 1.28 each on average. These counts move charge from anions to cations, so they compare only between sites with like neighbours, and to about 0.03 electron. In our tests an imbalance of under 0.2 electron followed the gradient poorly. In a few test crystals an s electron was worth about −19 mm/s of shift, and a p electron +1."]}, "run_times": {"this_property": ["r²SCAN+rVV10 single point with electric field gradients, 2 runs (8 atoms): 24 s (864 k-points) and 38 s (1,760 k-points) on 16 vCPUs (AMD EPYC).", "r²SCAN+rVV10 single point (8 atoms, 384 k-points): 19 s on 16 vCPUs (AMD EPYC).", "Together these used 22 vCPU-minutes."]}}